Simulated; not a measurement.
{"formula": "Ca3Pd2Ge2", "space_group": "Pbcm", "property": "relaxed structure and formation energy", "method": {"name": "r²SCAN", "program": "dft", "known_error": "On alloys and other crystals with few anions or none in our tests, it missed measured formation enthalpies by 0.05 eV per atom and volumes by 1.5% on average. Its competing phases and elements may have used any of our builds. Put on one zero, their energies agreed within 0.13 meV per atom in nine of ten, but about one magnetic run in fifty ended in another state."}, "notes": ["A learned potential took the relaxation's first steps, and DFT finished it. No distortion of lower symmetry was looked for, except any that an order of spins or orbitals brings, so the crystal may be unstable against one.", "The hull is built from a list of measured and predicted phases of these elements, in the same method. Most of those were relaxed by a learned potential and then loosely by DFT, which in a few left the potential's cell as it was.", "In our tests the cohesive energies of 22 transition metals missed by 0.4 eV per atom on average, and a compound carries its elements' errors in proportion.", "The states at the Fermi level are averaged over about 0.1 eV.", "A label such as Ca1 counts that element's sites, in the structure's order.", "The formation energy is relative to fcc Ca, fcc Pd (ferromagnetic in r²SCAN, unlike the real metal; the moments lower that metal by about 10 meV per Pd atom) and diamond Ge.", "Our list of phases has no other structure of this formula, so none was compared."], "values": {"formation_energy_eV_per_atom": -0.836, "energy_above_hull_meV_per_atom": 0, "cohesive_energy_eV_per_atom": 4.01, "band_gap_eV": 0.0, "states_at_fermi_level_per_eV_per_atom": 0.33, "unenhanced_sommerfeld_coefficient_mJ_per_K2_per_mol_of_atoms": 0.77, "density_g_per_cm3": 5.14, "volume_Å3_per_atom": 22.07, "magnetic_order": "none", "dimensions_of_bonding": 3, "is_polar": false, "nearest_neighbours_Å": {"Pd–Ge": 2.56, "Ca–Pd": 2.99, "Ca–Ge": 3.02}, "neighbours": {"Ca1": "5 Ge at 3.02 to 3.37 Å, 4 Pd at 3.19 Å and 6 Ca (2 at 3.57, 2 at 3.66 and 2 at 3.73 Å)", "Ca2": "4 Pd at 2.99 to 3.21 Å, 5 Ge at 3.08 to 3.53 Å and 5 Ca at 3.57 to 3.73 Å", "Pd": "3 Ge (1 at 2.56 and 2 at 2.58 Å), 1 Pd at 2.81 Å and 6 Ca at 2.99 to 3.21 Å", "Ge1": "4 Pd at 2.58 Å and 8 Ca at 3.31 to 3.53 Å [distorted icosahedron]", "Ge2": "2 Pd at 2.56 Å (117° apart) and 7 Ca at 3.02 to 3.12 Å"}, "lowest_mixture_of_other_formulas": [{"formula": "Ca4Pd4Ge3", "space_group": "C2/c", "share_of_atoms": 0.786, "formation_energy_eV_per_atom": -0.847, "structure_is_by_analogy": true}, {"formula": "Ca2Ge", "space_group": "Pnma", "share_of_atoms": 0.214, "formation_energy_eV_per_atom": -0.723, "structure_is_from": "the Materials Project"}], "energy_above_that_mixture_meV_per_atom": -16}, "structure": {"cell": {"a": 5.617, "b": 8.154, "c": 13.493}, "sites": [["Ca", "4d", 0.1474, 0.2463, 0.25], ["Ca", "8e", 0.3638, 0.6133, 0.6043], ["Pd", "8e", 0.1233, 0.5307, 0.0885], ["Ge", "4c", 0.1305, 0.25, 0], ["Ge", "4d", 0.3432, 0.5954, 0.25]], "relaxed_in": "r²SCAN", "before_relaxation": {"source": "a calculated one from the Alexandria database", "space_group": "Pbcm", "cell": {"a": 5.67, "b": 8.197, "c": 13.566}, "sites": [["Ca", "4d", 0.1461, 0.2464, 0.25], ["Ca", "8e", 0.3627, 0.6122, 0.6044], ["Pd", "8e", 0.1244, 0.5319, 0.0891], ["Ge", "4c", 0.1342, 0.25, 0], ["Ge", "4d", 0.3461, 0.5959, 0.25]]}}, "notes_on_the_results": {"notes": ["The relaxed crystal is itself among the listed phases, one from Alexandria.", "No lower state came from starting with parallel or opposed spins."]}, "run_times": {"relaxation_and_ground_state": ["The learned potential PET-MAD, first guess at the structure, which DFT may not use (28 atoms): 11 s on 4 vCPUs (AMD EPYC).", "r²SCAN single point (28 atoms, 16 k-points, spin-polarised): 78 s on 4 vCPUs (Intel Xeon).", "r²SCAN single point, 11 runs: from 19 s (28 atoms, 64 k-points, light settings) to 62 s (28 atoms, 60 k-points, spin-polarised, light settings) on 16 vCPUs, summing to 7.5 min.", "r²SCAN relaxation (28 atoms, 60 k-points, 5 steps): 40 s on 16 vCPUs (Intel Xeon).", "r²SCAN single point with band energies (28 atoms, 105 k-points, bands at 102 k-points): 75 s on 16 vCPUs (Intel Xeon).", "Together these used 2.6 vCPU-hours."]}}